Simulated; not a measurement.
{"formula": "CaSn(H2PO2)6", "space_group": "R-3", "property": "infrared spectrum", "method": {"name": "r²SCAN+rVV10, from the harmonic vibrations at Γ and the Born charges, with the response to a field in r²SCAN", "program": "dft", "known_error": "In our tests of r²SCAN on 200 measured infrared and Raman lines of 41 crystals, half of the frequencies were within 1.6% and nine in ten within 7%, soft ones worst, but no intensity was compared with a measurement."}, "notes": ["By symmetry, the optical modes are 15Ag + 15Eg, seen in Raman spectra alone; and 16Au + 16Eu, seen in infrared spectra alone.", "Only a few kinds of bond are examined in naming a mode's motion, so it may also stretch others.", "The lines are at their harmonic, transverse frequencies. Stability away from Γ wasn't calculated. Intensities are areas, averaged over directions and for a mole of the formula as it's written. A relative one has the largest as 100, and is null where symmetry forbids the line. Brackets give the direction of the field that is absorbed. Only the main shares of the kinetic energy are given.", "The values leave out spin–orbit coupling.", "The remaining notes are on the crystal's structure and ground state.", "The gap in r²SCAN+rVV10 is typically 20 to 30% too narrow, by our tests."], "structure": {"cell": {"a": 11.644, "c": 9.729}, "sites": [["Ca", "3a", 0, 0, 0], ["Sn", "3b", 0, 0, 0.5], ["H", "18f", 0.0071, 0.3636, 0.9445], ["H", "18f", 0.0375, 0.5123, 0.3157], ["P", "18f", 0.0332, 0.8121, 0.7174], ["O", "18f", 0.0496, 0.8691, 0.8585], ["O", "18f", 0.0581, 0.1654, 0.3819]], "relaxed_in": "r²SCAN+rVV10", "starting_structure": "a measured one from the Crystallography Open Database"}, "values": {"infrared_active_lines": 32, "strongest_line_cm-1": 1180, "its_intensity_km_per_mol": 3102, "total_intensity_km_per_mol": 12062, "highest_polar_longitudinal_frequency_cm-1": 2492, "lines": [{"frequency_cm-1": 58, "symmetry": "Ag", "relative_intensity": null, "raman_active": true, "kinetic_energy": "O 72%, P 26%", "motion": "shifts H₂PO₂ groups"}, {"frequency_cm-1": 66, "symmetry": "Eu (⊥ c)", "relative_intensity": 0, "raman_active": false, "kinetic_energy": "O 42%, Sn 22%, P 19%"}, {"frequency_cm-1": 70, "symmetry": "Au (∥ c)", "relative_intensity": 0, "raman_active": false, "kinetic_energy": "O 79%, P 17%", "motion": "shifts H₂PO₂ groups"}, {"frequency_cm-1": 100, "symmetry": "Eg", "relative_intensity": null, "raman_active": true, "kinetic_energy": "O 69%, P 29%", "motion": "shifts H₂PO₂ groups"}, {"frequency_cm-1": 111, "symmetry": "Au (∥ c)", "relative_intensity": 0, "raman_active": false, "kinetic_energy": "P 44%, O 36%, H 15%"}, {"frequency_cm-1": 111, "symmetry": "Eu (⊥ c)", "relative_intensity": 0, "raman_active": false, "kinetic_energy": "P 45%, O 38%", "motion": "shifts H₂PO₂ groups"}, {"frequency_cm-1": 113, "symmetry": "Eg", "relative_intensity": null, "raman_active": true, "kinetic_energy": "O 75%, P 23%", "motion": "shifts H₂PO₂ groups"}, {"frequency_cm-1": 126, "symmetry": "Au (∥ c)", "relative_intensity": 0, "raman_active": false, "kinetic_energy": "P 39%, O 23%, Sn 15%"}, {"frequency_cm-1": 135, "symmetry": "Ag", "relative_intensity": null, "raman_active": true, "kinetic_energy": "P 41%, O 39%, H 19%", "motion": "turns H₂PO₂ groups"}, {"frequency_cm-1": 139, "symmetry": "Eu (⊥ c)", "relative_intensity": 0, "raman_active": false, "kinetic_energy": "O 74%", "motion": "turns H₂PO₂ groups"}, {"frequency_cm-1": 156, "symmetry": "Eu (⊥ c)", "relative_intensity": 5, "raman_active": false, "kinetic_energy": "O 50%, P 32%, H 16%", "motion": "turns H₂PO₂ groups"}, {"frequency_cm-1": 157, "symmetry": "Eg", "relative_intensity": null, "raman_active": true, "kinetic_energy": "P 44%, O 33%, H 23%", "motion": "turns H₂PO₂ groups"}, {"frequency_cm-1": 173, "symmetry": "Ag", "relative_intensity": null, "raman_active": true, "kinetic_energy": "O 60%, P 35%", "motion": "shifts H₂PO₂ groups"}, {"frequency_cm-1": 195, "symmetry": "Au (∥ c)", "relative_intensity": 13, "raman_active": false, "kinetic_energy": "O 65%, Sn 23%"}, {"frequency_cm-1": 199, "symmetry": "Ag", "relative_intensity": null, "raman_active": true, "kinetic_energy": "P 51%, O 36%", "motion": "shifts H₂PO₂ groups"}, {"frequency_cm-1": 205, "symmetry": "Eg", "relative_intensity": null, "raman_active": true, "kinetic_energy": "O 52%, P 40%"}, {"frequency_cm-1": 231, "symmetry": "Au (∥ c)", "relative_intensity": 0, "raman_active": false, "kinetic_energy": "O 38%, P 28%, Sn 19%"}, {"frequency_cm-1": 232, "symmetry": "Eg", "relative_intensity": null, "raman_active": true, "kinetic_energy": "O 50%, P 41%", "motion": "shifts H₂PO₂ groups"}, {"frequency_cm-1": 236, "symmetry": "Ag", "relative_intensity": null, "raman_active": true, "kinetic_energy": "O 71%, P 24%", "motion": "turns H₂PO₂ groups"}, {"frequency_cm-1": 246, "symmetry": "Eu (⊥ c)", "relative_intensity": 4, "raman_active": false, "kinetic_energy": "O 42%, Sn 23%, P 21%"}, {"frequency_cm-1": 276, "symmetry": "Eu (⊥ c)", "relative_intensity": 12, "raman_active": false, "kinetic_energy": "Ca 60%, O 23%"}, {"frequency_cm-1": 289, "symmetry": "Au (∥ c)", "relative_intensity": 5, "raman_active": false, "kinetic_energy": "Ca 64%, O 24%"}, {"frequency_cm-1": 372, "symmetry": "Eg", "relative_intensity": null, "raman_active": true, "kinetic_energy": "O 85%", "motion": "turns H₂PO₂ groups"}, {"frequency_cm-1": 411, "symmetry": "Eu (⊥ c)", "relative_intensity": 26, "raman_active": false, "kinetic_energy": "O 78%"}, {"frequency_cm-1": 420, "symmetry": "Ag", "relative_intensity": null, "raman_active": true, "kinetic_energy": "O 85%", "motion": "turns H₂PO₂ groups"}, {"frequency_cm-1": 434, "symmetry": "Au (∥ c)", "relative_intensity": 2, "raman_active": false, "kinetic_energy": "O 81%"}, {"frequency_cm-1": 439, "symmetry": "Eg", "relative_intensity": null, "raman_active": true, "kinetic_energy": "O 72%, P 24%", "motion": "bends H₂PO₂ groups"}, {"frequency_cm-1": 462, "symmetry": "Eu (⊥ c)", "relative_intensity": 7, "raman_active": false, "kinetic_energy": "O 56%, P 23%"}, {"frequency_cm-1": 474, "symmetry": "Ag", "relative_intensity": null, "raman_active": true, "kinetic_energy": "O 71%, P 25%", "motion": "bends H₂PO₂ groups"}, {"frequency_cm-1": 480, "symmetry": "Au (∥ c)", "relative_intensity": 4, "raman_active": false, "kinetic_energy": "O 59%, P 26%", "motion": "bends H₂PO₂ groups"}, {"frequency_cm-1": 794, "symmetry": "Ag", "relative_intensity": null, "raman_active": true, "kinetic_energy": "H 65%, P 20%", "motion": "bends H₂PO₂ groups"}, {"frequency_cm-1": 798, "symmetry": "Eu (⊥ c)", "relative_intensity": 35, "raman_active": false, "kinetic_energy": "H 64%, P 20%, O 16%", "motion": "bends H₂PO₂ groups"}, {"frequency_cm-1": 798, "symmetry": "Au (∥ c)", "relative_intensity": 0, "raman_active": false, "kinetic_energy": "H 64%, P 21%", "motion": "bends H₂PO₂ groups"}, {"frequency_cm-1": 809, "symmetry": "Eg", "relative_intensity": null, "raman_active": true, "kinetic_energy": "H 63%, P 20%, O 17%", "motion": "bends H₂PO₂ groups"}, {"frequency_cm-1": 921, "symmetry": "Au (∥ c)", "relative_intensity": 0, "raman_active": false, "kinetic_energy": "H 91%", "motion": "bends H₂PO₂ groups"}, {"frequency_cm-1": 922, "symmetry": "Eg", "relative_intensity": null, "raman_active": true, "kinetic_energy": "H 89%", "motion": "bends H₂PO₂ groups"}, {"frequency_cm-1": 924, "symmetry": "Eu (⊥ c)", "relative_intensity": 5, "raman_active": false, "kinetic_energy": "H 92%", "motion": "bends H₂PO₂ groups"}, {"frequency_cm-1": 928, "symmetry": "Ag", "relative_intensity": null, "raman_active": true, "kinetic_energy": "H 95%", "motion": "bends H₂PO₂ groups"}, {"frequency_cm-1": 971, "symmetry": "Eg", "relative_intensity": null, "raman_active": true, "kinetic_energy": "O 62%, P 27%", "motion": "stretches P–O"}, {"frequency_cm-1": 978, "symmetry": "Au (∥ c)", "relative_intensity": 39, "raman_active": false, "kinetic_energy": "O 66%, P 27%", "motion": "stretches P–O"}, {"frequency_cm-1": 994, "symmetry": "Eu (⊥ c)", "relative_intensity": 70, "raman_active": false, "kinetic_energy": "O 65%, P 26%", "motion": "stretches P–O"}, {"frequency_cm-1": 1040, "symmetry": "Ag", "relative_intensity": null, "raman_active": true, "kinetic_energy": "O 78%, P 20%", "motion": "stretches P–O"}, {"frequency_cm-1": 1068, "symmetry": "Eg", "relative_intensity": null, "raman_active": true, "kinetic_energy": "H 86%", "motion": "bends H₂PO₂ groups"}, {"frequency_cm-1": 1070, "symmetry": "Ag", "relative_intensity": null, "raman_active": true, "kinetic_energy": "H 92%", "motion": "bends H₂PO₂ groups"}, {"frequency_cm-1": 1074, "symmetry": "Eu (⊥ c)", "relative_intensity": 0, "raman_active": false, "kinetic_energy": "H 87%", "motion": "bends H₂PO₂ groups"}, {"frequency_cm-1": 1074, "symmetry": "Au (∥ c)", "relative_intensity": 9, "raman_active": false, "kinetic_energy": "H 89%", "motion": "bends H₂PO₂ groups"}, {"frequency_cm-1": 1134, "symmetry": "Eg", "relative_intensity": null, "raman_active": true, "kinetic_energy": "H 93%", "motion": "bends H₂PO₂ groups"}, {"frequency_cm-1": 1136, "symmetry": "Eu (⊥ c)", "relative_intensity": 5, "raman_active": false, "kinetic_energy": "H 88%", "motion": "bends H₂PO₂ groups"}, {"frequency_cm-1": 1138, "symmetry": "Ag", "relative_intensity": null, "raman_active": true, "kinetic_energy": "H 90%", "motion": "bends H₂PO₂ groups"}, {"frequency_cm-1": 1138, "symmetry": "Au (∥ c)", "relative_intensity": 3, "raman_active": false, "kinetic_energy": "H 87%", "motion": "bends H₂PO₂ groups"}, {"frequency_cm-1": 1174, "symmetry": "Eg", "relative_intensity": null, "raman_active": true, "kinetic_energy": "O 59%, P 37%", "motion": "stretches P–O"}, {"frequency_cm-1": 1180, "symmetry": "Au (∥ c)", "relative_intensity": 100, "raman_active": false, "kinetic_energy": "O 54%, P 36%", "motion": "stretches P–O"}, {"frequency_cm-1": 1192, "symmetry": "Eu (⊥ c)", "relative_intensity": 11, "raman_active": false, "kinetic_energy": "O 56%, P 36%", "motion": "stretches P–O"}, {"frequency_cm-1": 1231, "symmetry": "Ag", "relative_intensity": null, "raman_active": true, "kinetic_energy": "O 54%, P 39%", "motion": "stretches P–O antisymmetrically"}, {"frequency_cm-1": 2469, "symmetry": "Ag", "relative_intensity": null, "raman_active": true, "kinetic_energy": "H 97%", "motion": "stretches P–H"}, {"frequency_cm-1": 2470, "symmetry": "Eu (⊥ c)", "relative_intensity": 14, "raman_active": false, "kinetic_energy": "H 97%", "motion": "stretches P–H"}, {"frequency_cm-1": 2470, "symmetry": "Eg", "relative_intensity": null, "raman_active": true, "kinetic_energy": "H 97%", "motion": "stretches P–H"}, {"frequency_cm-1": 2474, "symmetry": "Au (∥ c)", "relative_intensity": 0, "raman_active": false, "kinetic_energy": "H 97%", "motion": "stretches P–H"}, {"frequency_cm-1": 2486, "symmetry": "Ag", "relative_intensity": null, "raman_active": true, "kinetic_energy": "H 96%", "motion": "stretches P–H antisymmetrically"}, {"frequency_cm-1": 2489, "symmetry": "Au (∥ c)", "relative_intensity": 4, "raman_active": false, "kinetic_energy": "H 97%", "motion": "stretches P–H"}, {"frequency_cm-1": 2489, "symmetry": "Eu (⊥ c)", "relative_intensity": 12, "raman_active": false, "kinetic_energy": "H 96%", "motion": "stretches P–H"}, {"frequency_cm-1": 2491, "symmetry": "Eg", "relative_intensity": null, "raman_active": true, "kinetic_energy": "H 96%", "motion": "stretches P–H"}]}, "ground_state": {"method": "r²SCAN+rVV10", "program": "dft", "energy_above_hull_meV_per_atom": 63, "magnetic_order": "none"}, "notes_on_the_results": {"notes": ["The Born charges, as means over directions and each element's atoms, are 2.60 for Ca, 4.01 for Sn, −0.19 for H, 2.37 for P and −1.54 for O. A line's dipole needn't follow from the mean Born charges, since their principal values run from 1.64 to 3.31 for P and from −2.75 to −0.94 for O."]}, "run_times": {"this_property": ["r²SCAN+rVV10 finite-difference Γ-point phonons with their ground state (32 atoms, 3×3×3 k-mesh): 2.0 min on 16 vCPUs (AMD EPYC).", "r²SCAN DFPT permittivity and Born charges with their ground state (32 atoms, 3×3×3 k-mesh, further k-points of its own for the field's response): 16 s on 16 vCPUs (AMD EPYC).", "Together these used 37 vCPU-minutes."]}}